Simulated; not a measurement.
{"material": "amorphous SiO₂/largely crystalline HfO₂ with an oxide layer of Pa, at 3.6×10¹⁴ cations/cm²", "family": "thinner and thicker dipole layers between amorphous silica and largely crystalline hafnia", "design": {"dopant": "Pa", "codopant": null, "share": 50, "cations": 4}, "added_cations_1e14_per_cm2": {"Pa": 3.63}, "method": "Learned potentials made this structure. NEP89 quenched the two films, and PET-MAD relaxed them, and then, with every mass set to 25 u, melted the middle of the stack at 5000 K, held it at 3200 K for 4.5 ps, cooled it to 1400 K in 9 ps and then to 100 K, and relaxed it. r²SCAN at 500 eV (PAW, Γ point, dipole correction) then relaxed it for up to 12 steps, towards 0.12 eV/Å. Atoms tagged 0 stayed where the potentials put them, and those tagged 2 moved as one body. The undoped stacks' and crystalline oxides' values were calculated beforehand in the DFT code, with the same PAW files. A threshold shift is the vacuum step of a blank, which is the same stack with a layer of HfO₂, less this stack's. The blank's layer has as many cations as this one. What HSE06 adds to the blank is taken from a blank with eight. No cell was tested for whether bonds still join the silica to the hafnia.", "check_against_measurements": "At this dose the method failed its check. With La, Al and Y, mean shifts from the blank were 0.165 V off, where predicting no shift gives 0.166, though the three came out in the measured order. From the stack with no layer, which wasn't the check's zero, they were 0.05 V off. The measured values were interpolated or scaled from other doses, and the other elements and quantities are unchecked at this one. No measured shift was compared for Pa.", "limits": "There is no silicon channel, gate metal or fixed charge, and the layer was put at the interface by hand. The potentials have no explicit long-range electrostatics. PET-MAD's energies favour large dipoles more than r²SCAN's do, so it probably exaggerates differences between layers. The slab's free faces can set its gap. The melt's height is fixed by an assumed volume for each oxide, which the added thickness mostly repeats.", "note": "This is one small glass. Its step scatters from glass to glass by 0.6 to 1.2 V, depending on the layer, so only the mean of many is a prediction. A state's shares are as the DFT code divides it among the atoms, and another division would give other shares.", "zero_of_the_shifts": "The blank only adds HfO₂ to HfO₂, which should shift nothing, yet its vacuum step lies 0.21 ± 0.05 V from that of the stack with no layer, for an unknown cause. So the zero of these shifts is unsure by about that much, and those from the blank were mostly more negative than the measured ones.", "threshold_shift_of_all_cells_V": {"mean": -0.233, "standard_error": 0.067, "cells": 126, "mean_from_the_stack_with_no_layer": -0.027}, "r2SCAN": {"vacuum_step_hafnia_less_silica_eV": -0.089, "slab_gap_eV": 1.59, "highest_filled_state_shares": {"O": 0.94, "Si": 0.0, "Hf": 0.06, "Pa": 0.01}, "lowest_empty_state_shares": {"O": 0.09, "Si": 0.0, "Hf": 0.0, "Pa": 0.91}, "threshold_shift_V": -1.34, "largest_force_left_eV_per_angstrom": 0.369, "dopants": {"Pa": {"effective_coordination_number": 4.38, "oxygen_bond_angstrom": 2.11, "share_of_its_oxygens_on_Si": 0.5, "share_of_its_oxygens_on_Hf": 0.44}}, "Si_O_Si_bridges": 43, "oxygens_on_one_Si": 10, "O_O_bonds": 0}, "structure_from_the_learned_potentials": {"cell_angstrom": [10.5, 10.5, 28.0], "elements": "O O O O O Si Si O O O O O O O Si O O Si O O O Si Si Si Si O O Si O O O Si O Si O O O O O O O Si O O O Si O Si O O Si Si O O Si O Si O O Si Si O O O Si O Si O O Si O Si O O O O Hf Hf O Hf Hf O O O O O O O O Hf O O Hf Hf O Hf O Hf Hf O O O Hf O Hf Hf O Hf O Hf O O O O Hf O Hf Hf O Hf O Hf O Hf O O O O O O O O O O O O O O O Hf Hf Hf O O O O Pa O Pa O O O O O O Pa Pa O", "tags": "00010000110000011110000101110100111110010010011010111110110100111001111021121221221111122221212221111121122211212212122211121112221211222121211211111111111111", "positions_angstrom": [[8.595, 2.858, 5.144], [7.49, 2.323, 7.454], [4.572, 2.184, 7.738], [5.021, 6.772, 11.384], [8.938, 7.068, 8.395], [7.246, 3.088, 6.045], [4.482, 1.883, 6.149], [7.182, 4.684, 6.327], [3.033, 2.425, 12.605], [4.531, 0.526, 9.641], [0.291, 10.341, 7.808], [3.583, 8.041, 5.692], [9.866, 8.601, 6.102], [5.073, 6.066, 6.256], [10.054, 2.414, 5.746], [10.444, 2.722, 19.195], [6.764, 0.823, 12.708], [4.643, 2.118, 9.342], [3.28, 2.663, 10.019], [5.875, 2.416, 5.465], [7.478, 7.368, 6.294], [3.532, 6.531, 6.296], [8.811, 2.454, 8.376], [5.77, 8.109, 10.946], [6.568, 6.095, 6.83], [8.619, 3.697, 9.351], [2.681, 9.235, 10.527], [2.214, 2.336, 11.203], [2.935, 6.519, 7.816], [3.368, 5.273, 9.98], [10.207, 0.818, 5.408], [3.209, 9.513, 6.28], [2.576, 6.187, 12.408], [9.728, 8.702, 11.58], [0.609, 9.173, 12.311], [1.528, 0.889, 11.143], [9.003, 1.15, 9.294], [2.65, 5.409, 5.482], [6.499, 6.269, 8.452], [5.962, 3.03, 9.853], [4.184, 0.282, 5.904], [2.167, 3.931, 6.023], [0.896, 5.599, 9.462], [8.343, 9.506, 7.921], [10.048, 2.59, 7.356], [7.695, 6.698, 9.434], [1.333, 6.308, 15.104], [9.527, 10.202, 8.818], [7.639, 5.447, 10.513], [0.786, 3.398, 5.32], [1.873, 5.544, 13.802], [1.962, 9.96, 11.812], [9.848, 9.329, 10.102], [5.0, 8.593, 9.618], [3.842, 5.709, 11.465], [2.064, 4.099, 7.658], [3.775, 9.593, 9.375], [10.381, 7.959, 17.122], [1.741, 9.798, 5.684], [7.31, 3.798, 10.395], [8.673, 8.107, 7.126], [3.147, 9.31, 7.882], [2.875, 10.19, 13.104], [5.877, 8.961, 12.296], [7.025, 9.794, 13.089], [3.262, 2.797, 5.618], [2.335, 5.307, 8.728], [7.289, 7.93, 10.373], [5.123, 2.791, 14.187], [4.015, 3.531, 13.346], [8.507, 9.309, 12.463], [0.245, 10.005, 6.218], [4.091, 2.724, 22.79], [4.944, 0.968, 17.047], [5.245, 6.319, 19.185], [1.65, 2.723, 22.85], [3.619, 1.095, 18.732], [2.799, 4.473, 22.424], [9.299, 7.972, 20.836], [1.2, 9.622, 17.492], [0.211, 6.222, 21.326], [9.34, 9.728, 22.786], [2.446, 8.019, 17.169], [0.104, 6.222, 19.162], [2.614, 9.739, 19.027], [5.212, 9.672, 19.12], [8.062, 6.022, 18.72], [9.339, 2.727, 22.788], [6.898, 2.725, 22.843], [2.798, 0.973, 22.423], [6.579, 0.975, 21.025], [1.205, 2.127, 14.701], [8.045, 4.474, 22.417], [3.84, 4.485, 18.628], [1.65, 9.721, 22.849], [0.212, 2.724, 21.32], [9.302, 0.981, 20.832], [9.433, 5.792, 15.135], [9.244, 1.136, 18.63], [8.579, 4.237, 14.238], [2.965, 4.421, 14.214], [10.262, 9.714, 19.169], [2.798, 7.972, 22.426], [9.937, 0.336, 16.933], [1.503, 6.198, 17.259], [5.46, 6.225, 21.316], [6.575, 4.475, 21.026], [8.046, 7.974, 22.418], [9.522, 7.714, 14.437], [6.498, 6.392, 17.458], [4.051, 0.975, 20.838], [1.23, 9.745, 15.313], [6.899, 6.225, 22.841], [4.092, 9.727, 22.795], [9.231, 7.797, 18.726], [4.05, 7.979, 20.839], [3.791, 7.961, 18.735], [8.048, 0.975, 22.415], [1.327, 0.974, 21.034], [0.214, 9.722, 21.319], [2.76, 4.748, 16.993], [9.464, 4.474, 18.685], [2.773, 2.815, 18.917], [5.461, 2.724, 21.317], [10.215, 5.034, 16.868], [7.261, 1.956, 15.778], [7.613, 8.406, 17.742], [1.325, 4.475, 21.038], [1.652, 6.222, 22.856], [4.094, 6.225, 22.792], [7.365, 0.642, 18.201], [6.899, 9.726, 22.844], [0.398, 5.09, 13.178], [2.723, 6.238, 18.99], [9.296, 4.481, 20.833], [4.048, 4.479, 20.836], [9.34, 6.224, 22.797], [7.169, 9.574, 14.696], [1.327, 7.969, 21.037], [6.362, 2.562, 17.463], [5.46, 9.726, 21.32], [6.146, 9.761, 17.373], [7.904, 3.298, 11.768], [6.576, 7.976, 21.027], [2.307, 0.818, 17.073], [7.701, 6.176, 15.928], [2.578, 0.941, 14.911], [4.602, 4.452, 12.148], [7.525, 2.477, 13.846], [0.984, 3.387, 11.07], [5.144, 7.954, 17.101], [5.267, 2.604, 19.19], [5.613, 4.474, 17.311], [9.717, 7.078, 11.412], [8.157, 3.039, 18.199], [9.525, 9.686, 14.933], [10.249, 5.058, 11.153], [9.247, 0.978, 14.049]]}, "structure_after_r2SCAN": {"cell_angstrom": [10.5, 10.5, 28.0], "elements": "O O O O O Si Si O O O O O O O Si O O Si O O O Si Si Si Si O O Si O O O Si O Si O O O O O O O Si O O O Si O Si O O Si Si O O Si O Si O O Si Si O O O Si O Si O O Si O Si O O O O Hf Hf O Hf Hf O O O O O O O O Hf O O Hf Hf O Hf O Hf Hf O O O Hf O Hf Hf O Hf O Hf O O O O Hf O Hf Hf O Hf O Hf O Hf O O O O O O O O O O O O O O O Hf Hf Hf O O O O Pa O Pa O O O O O O Pa Pa O", "tags": "00010000110000011110000101110100111110010010011010111110110100111001111021121221221111122221212221111121122211212212122211121112221211222121211211111111111111", "positions_angstrom": [[8.595, 2.858, 5.144], [7.49, 2.323, 7.454], [4.572, 2.184, 7.738], [5.4, 6.723, 11.143], [8.938, 7.068, 8.395], [7.246, 3.088, 6.045], [4.482, 1.883, 6.149], [7.182, 4.684, 6.327], [3.499, 2.294, 12.552], [4.444, 0.591, 9.67], [0.291, 10.341, 7.808], [3.583, 8.041, 5.692], [9.866, 8.601, 6.102], [5.073, 6.066, 6.256], [10.054, 2.414, 5.746], [11.105, 2.464, 18.914], [6.9, 0.746, 12.964], [4.597, 2.17, 9.332], [3.25, 2.752, 10.008], [5.875, 2.416, 5.465], [7.478, 7.368, 6.294], [3.532, 6.531, 6.296], [8.811, 2.454, 8.376], [5.964, 8.198, 10.951], [6.568, 6.095, 6.83], [8.599, 3.744, 9.272], [2.664, 9.149, 10.403], [2.384, 2.322, 11.328], [2.935, 6.519, 7.816], [3.467, 5.348, 9.918], [10.207, 0.818, 5.408], [3.209, 9.513, 6.28], [3.216, 6.436, 12.449], [9.844, 8.648, 11.56], [0.734, 9.171, 12.302], [1.71, 0.872, 11.209], [9.003, 1.154, 9.3], [2.65, 5.409, 5.482], [6.499, 6.269, 8.452], [5.933, 3.08, 9.753], [4.184, 0.282, 5.904], [2.167, 3.931, 6.023], [0.944, 5.437, 9.601], [8.343, 9.506, 7.921], [10.048, 2.59, 7.356], [7.716, 6.698, 9.434], [1.933, 6.353, 15.058], [9.527, 10.202, 8.818], [7.662, 5.45, 10.519], [0.786, 3.398, 5.32], [2.45, 5.712, 13.704], [2.112, 9.888, 11.738], [9.9, 9.364, 10.118], [5.127, 8.76, 9.693], [4.16, 5.754, 11.311], [2.064, 4.099, 7.658], [3.812, 9.614, 9.353], [11.031, 7.718, 16.996], [1.741, 9.798, 5.684], [7.28, 3.834, 10.285], [8.673, 8.107, 7.126], [3.147, 9.31, 7.882], [3.202, 9.98, 12.9], [6.106, 8.882, 12.402], [7.251, 9.708, 13.237], [3.262, 2.797, 5.618], [2.335, 5.307, 8.728], [7.453, 8.016, 10.314], [5.647, 2.968, 13.981], [4.416, 3.53, 13.167], [8.696, 9.244, 12.549], [0.245, 10.005, 6.218], [4.755, 2.476, 22.554], [5.621, 0.765, 16.737], [5.909, 6.107, 18.944], [2.314, 2.475, 22.615], [4.316, 0.804, 18.507], [3.463, 4.225, 22.189], [9.963, 7.724, 20.6], [1.829, 9.359, 17.341], [0.874, 5.974, 21.09], [10.004, 9.48, 22.551], [3.097, 7.8, 17.007], [0.726, 5.938, 18.932], [3.233, 9.521, 18.844], [5.852, 9.459, 18.811], [8.694, 5.745, 18.424], [10.003, 2.479, 22.553], [7.562, 2.477, 22.608], [3.462, 0.724, 22.188], [7.243, 0.727, 20.79], [1.593, 1.574, 14.383], [8.709, 4.226, 22.182], [4.441, 4.237, 18.41], [2.313, 9.473, 22.614], [0.876, 2.476, 21.085], [9.966, 0.733, 20.597], [10.037, 5.773, 14.866], [9.862, 0.909, 18.454], [9.253, 4.525, 13.317], [3.337, 4.391, 14.003], [10.869, 9.486, 18.941], [3.462, 7.723, 22.191], [10.604, 0.163, 16.72], [2.096, 5.998, 17.14], [6.124, 5.977, 21.08], [7.238, 4.227, 20.791], [8.71, 7.726, 22.183], [9.966, 7.749, 14.452], [7.101, 6.1, 17.203], [4.715, 0.727, 20.603], [1.812, 9.494, 15.146], [7.562, 5.977, 22.606], [4.756, 9.479, 22.56], [9.819, 7.53, 18.522], [4.714, 7.731, 20.604], [4.482, 7.735, 18.514], [8.712, 0.727, 22.18], [1.991, 0.726, 20.799], [0.878, 9.474, 21.084], [3.289, 4.496, 16.815], [10.089, 4.206, 18.426], [3.45, 2.518, 18.683], [6.125, 2.476, 21.082], [10.76, 4.841, 16.57], [8.046, 2.584, 15.585], [8.227, 8.129, 17.509], [1.989, 4.227, 20.803], [2.315, 5.974, 22.621], [4.758, 5.977, 22.557], [8.047, 0.412, 17.692], [7.563, 9.477, 22.608], [0.974, 5.474, 13.038], [3.375, 6.012, 18.804], [9.96, 4.232, 20.598], [4.711, 4.231, 20.601], [10.004, 5.976, 22.562], [7.455, 9.469, 14.846], [1.991, 7.721, 20.802], [6.991, 2.294, 17.305], [6.124, 9.478, 21.085], [6.814, 9.464, 16.953], [7.853, 3.098, 11.566], [7.24, 7.728, 20.792], [2.99, 0.532, 16.822], [8.243, 5.791, 15.587], [3.181, 0.667, 14.736], [4.875, 4.415, 11.894], [7.898, 2.541, 13.646], [1.148, 3.347, 11.451], [5.774, 7.669, 16.816], [5.921, 2.332, 18.984], [6.186, 4.218, 17.133], [9.826, 7.045, 11.401], [8.724, 2.752, 18.224], [10.18, 9.762, 14.74], [10.271, 4.945, 11.381], [9.454, 0.969, 13.881]]}, "run_times": ["melt and quench of 2 cells with the learned potential PET-MAD, 64 runs (158 atoms): 2,570 to 5,644 s each on 4 vCPUs (AMD EPYC, Intel Xeon).", "r²SCAN relaxation, 128 runs (158 atoms): 248 to 4,506 s each on 16 vCPUs (AMD EPYC, Intel Xeon).", "HSE06 single point, 4 runs (158 atoms): 393 to 903 s each on 16 vCPUs (AMD EPYC, Intel Xeon)."]}